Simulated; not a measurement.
{"formula": "Rb3LiPa2S6", "space_group": "C2/m", "property": "Bader charges", "method": {"name": "r²SCAN+rVV10, with Bader's analysis of the density", "program": "our DFT code", "known_error": "In our tests on over 100 crystals, our DFT code's and VASP's mean charges of an element differed by 0.01 e in the median, and by about 0.3 e at most, in perchlorates, where our DFT code's match a calculation with all the electrons."}, "notes": ["A Bader charge is not an oxidation state: in a salt it's usually smaller, and in an alloy it also counts how the atoms share the space.", "Our own script averages the atoms' charges, and gives any maximum of the density on a bond between two like atoms of a non-metal or metalloid to those atoms.", "The values leave out spin–orbit coupling.", "The remaining notes are on the crystal's structure and ground state.", "Few compounds of Pa have been made, so a missing competing phase is likelier than usual.", "A partly filled 5f shell has several states in r²SCAN, and a calculation can end in one that is up to 0.1 eV per atom above the lowest, with another gap and another ranking of the magnetic orders.", "r²SCAN puts the filled 5f levels of protactinium too high and the empty ones too low, so the real gap may be much wider than r²SCAN's.", "With spin–orbit coupling a gap in r²SCAN+rVV10 is usually too narrow, so it needn't be nearer the real one than the gap without.", "r²SCAN+rVV10 can choose the wrong magnetic order, or give one to a crystal that really has none."], "caution": "The crystal's structure or ground state is in some doubt; see the notes after the results.", "structure": {"cell": {"a": 7.109, "b": 12.33, "c": 7.926, "beta": 107.16}, "sites": [["Rb", "2a", 0, 0, 0], ["Rb", "4g", 0, 0.3417, 0], ["Li", "2d", 0, 0.5, 0.5], ["Pa", "4h", 0, 0.1672, 0.5], ["S", "4i", 0.2188, 0, 0.6909], ["S", "8j", 0.2393, 0.3258, 0.6967]], "relaxed_in": "r²SCAN+rVV10", "starting_structure": "a calculated one from the Alexandria database"}, "values": {"mean_charges_e": {"Rb": 0.8, "Li": 0.92, "Pa": 2.24, "S": -1.3}, "mean_basin_volumes_Å3": {"Rb": 27.5, "Li": 4.4, "Pa": 20.5, "S": 34.0}}, "ground_state": {"method": "r²SCAN+rVV10", "program": "our DFT code", "energy_above_hull_meV_per_atom": 15, "magnetic_order": "antiferromagnetic"}, "notes_on_the_results": {"notes": ["The remaining notes are on the crystal's structure and ground state.", "The ground state's moments on protactinium are the spins alone, without the orbital moments that spin–orbit coupling brings. The real moments on protactinium, and their order, may be quite different, or they may vanish."]}, "run_times": {"this_property": ["Our DFT code, r²SCAN+rVV10 single point with Bader charges (12 atoms, 120 k-points, spin-polarised): 1.8 min on 16 vCPUs (Intel Xeon)."]}}